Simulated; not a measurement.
{"formula": "Ag2Ni3(HPO4)(PO4)2", "space_group": "Ima2", "property": "orbital make-up of the electronic states", "method": {"name": "r²SCAN+U (U = 2.4 eV on Ni), with Löwdin's projections of the states", "program": "our DFT code", "known_error": "In our tests on eleven compounds of Cr to Ni, VASP's U, which acts on other orbitals than our DFT code's, gave the d states 1 to 9 points more of the valence edge, in one made the lowest empty state another band's, and moved the d states' centre up by up to 0.4 eV and the anion's p down by up to 0.6 in the five where those were compared, while another choice of orbitals often changes a share by 10 to 60% of itself."}, "notes": ["Our DFT code projects the states on free atoms' orbitals, made orthogonal by Löwdin's method, and our own script averages over energy, so counts and shares are approximate.", "A shell's centre is the mean energy of the middle 80% of its filled states, over all its element's atoms, and its marks are the means around their 10% and 90% points. Its count includes its share of the bonds, so a formally empty shell has one too.", "Energies are from the valence-band top, and states are counted down to −12 eV. A shell may have gaps between its marks, so its centre is a mean and needn't be a level. Weight in a distant band can pull a mark far out, and the centre too.", "The U lowers the filled states of the shell that it acts on and raises the empty ones, so these figures depend on its size.", "The shares of the highest filled and the lowest empty state are means over any states that are degenerate with them. Those within 0.3 eV can differ, since a flatter band nearby can outweigh that state.", "The remaining notes are on the crystal's structure and ground state.", "In our tests on oxides of divalent Mn or Ni, the gap in r²SCAN with a U was mostly too narrow, by up to 1.8 eV.", "r²SCAN+U can choose the wrong magnetic order, or give one to a crystal that really has none."], "caution": "Some of these results are doubtful; see the notes after them.", "values": {"filled_shells": {"Ag 4d": {"electrons_per_atom": 9.9, "centre_eV": -1.91, "lower_mark_eV": -3.4, "upper_mark_eV": -1.0}, "Ni 3d": {"electrons_per_atom": 8.2, "centre_eV": -3.53, "lower_mark_eV": -6.3, "upper_mark_eV": -1.9}, "H 1s": {"electrons_per_atom": 0.3, "centre_eV": -9.2, "lower_mark_eV": -10.8, "upper_mark_eV": -5.3}, "P 3p": {"electrons_per_atom": 1.1, "centre_eV": -6.51, "lower_mark_eV": -8.3, "upper_mark_eV": -3.3}, "O 2p": {"electrons_per_atom": 5.1, "centre_eV": -4.52, "lower_mark_eV": -8.0, "upper_mark_eV": -1.6}}, "shares_within_0.3_eV_of_the_valence_band_top_percent": {"Ag 4d": 55, "O 2p": 40, "Ni 3d": 3, "the rest": 2}, "shares_within_0.3_eV_of_the_conduction_band_bottom_percent": {"O 2p": 6, "Ni 3d": 5, "Ag 4d": 2, "H 1s": 1, "the rest": 85}, "shares_of_the_highest_filled_state_percent": {"Ag 4d": 51, "O 2p": 45, "Ni 3d": 3, "the rest": 2}, "shares_of_the_lowest_empty_state_percent": {"O 2p": 3, "Ag 4d": 3, "Ni 3d": 2, "H 1s": 1, "the rest": 91}}, "structure": {"cell": {"a": 13.283, "b": 6.511, "c": 10.575}, "sites": [["Ag", "4a", 0, 0, 0], ["Ag", "4b", 0.25, 0.0903, 0.0019], ["Ni", "4a", 0, 0, 0.4997], ["Ni", "8c", 0.1282, 0.7471, 0.7566], ["H", "4b", 0.25, 0.5406, 0.1878], ["P", "4b", 0.25, 0.5626, 0.9902], ["P", "8c", 0.0741, 0.2472, 0.2482], ["O", "4b", 0.25, 0.6694, 0.1352], ["O", "4b", 0.25, 0.7404, 0.8942], ["O", "8c", 0.0025, 0.7129, 0.8608], ["O", "8c", 0.005, 0.713, 0.1395], ["O", "8c", 0.1361, 0.0584, 0.2136], ["O", "8c", 0.1383, 0.0654, 0.78], ["O", "8c", 0.1548, 0.0617, 0.4907]], "relaxed_in": "r²SCAN+U (U = 2.4 eV on Ni)", "starting_structure": "a calculated one from the Open Quantum Materials Database"}, "ground_state": {"method": "r²SCAN+U", "program": "our DFT code", "energy_above_hull_meV_per_atom": 42, "magnetic_order": "antiferromagnetic", "kind_of_order_is_decided_in_this_method": false}, "notes_on_the_results": {"notes": ["What a shell has below the lowest energy that is counted, as in the 2s bands of N, O and F, is left out, so its count can be short. That limit may run through a band here, so the marks and centres of H 1s may depend on it.", "The rest of the states lies in shells that aren't named, such as most elements' outer s, or in no orbital, as between the atoms. At the conduction-band bottom it is so large that the named shells are a poor description. Most metals' empty p shells aren't projected on, so their neighbours' counts and shares take in part of that weight.", "The remaining notes are on the crystal's structure and ground state.", "The magnetic order is undecided, since the lowest states are too close to rank with confidence."]}, "run_times": {"this_property": ["Our DFT code, r²SCAN+U single point with density of states (42 atoms, 5×5×5 k-mesh, 10×10×10 k-mesh for the density of states, spin-polarised): 16 min on 16 vCPUs (AMD EPYC)."]}}